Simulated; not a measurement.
{"formula": "Ag2TaSbO6", "space_group": "Fm-3m", "property": "effective masses", "method": {"name": "r²SCAN without spin–orbit coupling or phonons, as the bare bands' conductivity masses, averaged over each edge's carriers at 300 K", "program": "The DFT code and BoltzTraP2 26.3.1", "known_error": "In our tests against HSE06 with spin–orbit coupling, r²SCAN's mean masses were 8% off for the electrons of 12 semiconductors and 13% off for the holes of nine, which were mostly too light."}, "notes": ["The distance to the next band is the least at one k-point, among the states within 0.1 eV of the edge.", "Spin–orbit coupling on its heavy atoms can change the masses markedly.", "The remaining notes are on the crystal's structure and ground state.", "r²SCAN puts Cu's and Ag's filled d levels too high, so such a compound's gap is typically 0.8 to 1.5 eV too narrow, and can close."], "values": {"electron_mass_mₑ": 0.34, "electron_density_of_states_mass_mₑ": 0.34, "effective_density_of_conduction_states_at_300_K_per_cm3": 4.9e+18, "conduction_bottom_at": "Γ", "distance_to_the_next_conduction_band_eV": 1.8, "hole_mass_mₑ": 2.6, "hole_density_of_states_mass_mₑ": 5.2, "effective_density_of_valence_states_at_300_K_per_cm3": 3e+20, "valence_top_at": "X", "distance_to_the_next_valence_band_eV": 0.0}, "structure": {"cell": {"a": 7.876}, "sites": [["Ag", "8c", 0.25, 0.25, 0.25], ["Ta", "4a", 0, 0, 0], ["Sb", "4b", 0.5, 0.5, 0.5], ["O", "24e", 0.2506, 0, 0]], "relaxed_in": "r²SCAN", "starting_structure": "a calculated one from the Alexandria database"}, "ground_state": {"method": "r²SCAN", "program": "dft", "energy_above_hull_meV_per_atom": 52, "magnetic_order": "none"}, "run_times": {"this_property": ["r²SCAN single point with band energies, 3 runs (10 atoms, 4×4×4 k-mesh): from 7 s (bands at 18 k-points) to 14 s (bands at 132 k-points) on 4 vCPUs (AMD EPYC), summing to 29 s.", "r²SCAN single point with band energies, 3 runs (10 atoms, 4×4×4 k-mesh): from 6 s (bands at 256 k-points) to 9 s (bands at 320 k-points) on 16 vCPUs (AMD EPYC), summing to 23 s.", "BoltzTraP2, band interpolation and Boltzmann transport (10 atoms, 7 bands, 392 irreducible k-points): 15 s on 4 vCPUs (AMD EPYC).", "Together these used 9.1 vCPU-minutes."]}}